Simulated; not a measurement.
{"formula": "CrFe2Pt", "space_group": "P4/mmm", "property": "plasma frequency and Fermi velocity", "method": {"name": "r²SCAN", "program": "The DFT code and BoltzTraP2 26.3.1", "known_error": "In our tests on 28 metals, its plasma frequencies missed the measured ones by 13% in the median and were mostly too high, most of all in the magnets Fe and FeSn, at 1.7 and 2.6 times the measured."}, "notes": ["BoltzTraP2 interpolated the bands from 336 irreducible k-points. The sums over the Fermi surface are at 300 K, without spin–orbit coupling. The plasma frequency is Drude's, unscreened. All electrons are taken to have one mean free path λ, which isn't calculated. Correlations that make electrons heavier are left out.", "These are the figures of the magnetic order that is given, and can change much with that order.", "The remaining notes are on the crystal's structure and ground state.", "r²SCAN puts the magnetic metals Cr, Fe and Co too low in energy beside many of their compounds, so one that has been made can seem unstable, most of all where that element is among its competing phases.", "r²SCAN can give a metal moments that are too large, or that the real one lacks, and can choose the wrong order."], "values": {"plasma_frequency_eV": 4.32, "rms_fermi_velocity_1e5_m_per_s": 5.2, "resistivity_times_mean_free_path_1e-16_ohm_m2": 14.6, "lowest_plasma_frequency_eV": 4.17, "highest_plasma_frequency_eV": 4.4, "resistivity_times_mean_free_path_along_best_axis_1e-16_ohm_m2": 13.4, "resistivity_times_mean_free_path_along_worst_axis_1e-16_ohm_m2": 18.0, "spin_polarisation_of_current_percent": -44}, "structure": {"cell": {"a": 3.711, "c": 3.824}, "sites": [["Cr", "1a", 0, 0, 0], ["Fe", "2e", 0, 0.5, 0.5], ["Pt", "1c", 0.5, 0.5, 0]], "relaxed_in": "r²SCAN", "starting_structure": "a calculated one from the Alexandria database"}, "ground_state": {"method": "r²SCAN", "program": "dft", "energy_above_hull_meV_per_atom": 28, "magnetic_order": "ferrimagnetic"}, "notes_on_the_results": {"notes": ["The plasma frequency is 4.40 eV in the ab plane and 4.17 along c, with a root mean square of 4.32.", "The resistivity times λ is 13.4 × 10⁻¹⁶ Ω m² in the ab plane and 18.0 along c, with a harmonic mean of 14.6.", "The mean plasma frequency is 2.29 eV for the majority spin and 3.67 eV for the minority spin, which add in squares. In these sums the two spins have 0.05 and 0.30 states per eV and atom, with root-mean-square velocities of 7.45 and 4.75 × 10⁵ m/s. With one relaxation time, the current's spin polarisation is 44%, in favour of the minority spin."]}, "run_times": {"this_property": ["r²SCAN single point with band energies (4 atoms, 3,888 k-points, bands at 135 k-points, spin-polarised): 27 s on 4 vCPUs (AMD EPYC).", "r²SCAN single point with band energies, 2 runs (4 atoms, 3,888 k-points, spin-polarised): 14 s (bands at 336 k-points) and 16 s (bands at 320 k-points) on 16 vCPUs (AMD EPYC).", "BoltzTraP2, band interpolation and Boltzmann transport, 2 runs (4 atoms, 10 bands): 16 s (135 irreducible k-points) and 19 s (336 irreducible k-points) on 4 vCPUs (Intel Xeon).", "Together these used 12 vCPU-minutes."]}}